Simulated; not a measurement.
{"formula": "BaWN3", "space_group": "C2/m", "property": "Seebeck coefficient against doping and temperature", "of": {"carriers": "holes"}, "method": {"name": "Boltzmann equation at a constant relaxation time, on r²SCAN's bands with spin–orbit coupling", "program": "The DFT code and BoltzTraP2 26.3.1", "known_error": "In our only tests with gaps over 1 eV in r²SCAN, on three oxides and TiCoSb, whose gaps reach 2.2 eV, it fell short of all 14 measured coefficients, typically by a third."}, "notes": ["BoltzTraP2 interpolated the bands from 247 k-points that symmetry leaves distinct, and misses further points near the edges by about 1 meV.", "Each mass is that of one parabolic band with as many holes and the same conductivity or Seebeck coefficient. Those are of the holes alone, and count the undoped crystal's own among them.", "The values without an axis are for grains of all orientations side by side. In so low a symmetry the axes are the conductivity's principal ones, which are found anew at each doping and temperature.", "While one sign of carrier conducts, the coefficient depends on how the relaxation time changes with energy, and not on its length. The second set of values has scattering in proportion to the density of states, which in doped crystals missed measurements by more, nearly always falling short, and sometimes had the wrong sign.", "Doping only moves the Fermi level in the static crystal's bands, which is crude at 10²¹ per cm³. Phonon drag and polarons are left out, and whether the crystal can be so doped or so heated isn't calculated.", "The remaining notes are on the crystal's structure and ground state.", "The gap in r²SCAN is typically 20 to 30% too narrow, by our tests."], "caution": "Some of these results are doubtful; see the notes after them.", "structure": {"cell": {"a": 13.848, "b": 3.894, "c": 6.499, "beta": 105.52}, "sites": [["Ba", "4i", 0.1025, 0, 0.312], ["W", "4i", 0.3396, 0, 0.1194], ["N", "4i", 0.1903, 0, 0.9794], ["N", "4i", 0.3573, 0, 0.4014], ["N", "4i", 0.4656, 0, 0.0536]], "relaxed_in": "r²SCAN", "starting_structure": "a calculated one from the Materials Project"}, "values": {"net_doping_per_cm3": [1e+18, 1e+19, 1e+20, 1e+21], "seebeck_coefficient_microvolt_per_K": {"300 K": [681, 484, 293, 135], "600 K": [779, 580, 383, 192], "900 K": [751, 614, 417, 219]}, "seebeck_coefficient_with_scattering_by_density_of_states_microvolt_per_K": {"300 K": [575, 378, 190, 67], "600 K": [705, 507, 312, 141], "900 K": [692, 577, 381, 197]}, "seebeck_coefficient_by_axis_microvolt_per_K": {"best conducting": {"300 K": [681, 483, 292, 125], "600 K": [763, 565, 367, 172], "900 K": [783, 596, 398, 199]}, "second": {"300 K": [674, 477, 288, 146], "600 K": [801, 603, 406, 220], "900 K": [667, 642, 446, 249]}, "third": {"300 K": [691, 494, 304, 155], "600 K": [795, 596, 399, 207], "900 K": [797, 622, 424, 225]}}, "conductivity_over_relaxation_time_1e18_per_ohm_m_s": {"300 K": [0.013, 0.13, 1.3, 11], "600 K": [0.0094, 0.094, 0.93, 8.5], "900 K": [0.0081, 0.076, 0.75, 7.0]}, "conductivity_over_relaxation_time_by_axis_1e18_per_ohm_m_s": {"best conducting": {"300 K": [0.023, 0.23, 2.2, 19], "600 K": [0.016, 0.16, 1.5, 14], "900 K": [0.012, 0.12, 1.1, 10]}, "second": {"300 K": [0.009, 0.089, 0.85, 6.8], "600 K": [0.007, 0.07, 0.69, 6.6], "900 K": [0.0072, 0.063, 0.63, 6.1]}, "third": {"300 K": [0.0068, 0.068, 0.66, 5.7], "600 K": [0.0056, 0.056, 0.56, 5.3], "900 K": [0.005, 0.048, 0.47, 4.5]}}, "undoped_seebeck_coefficient_microvolt_per_K": {"900 K": 50}, "undoped_seebeck_coefficient_with_scattering_by_density_of_states_microvolt_per_K": {"900 K": -128}, "undoped_seebeck_coefficient_by_axis_microvolt_per_K": {"best conducting": {"900 K": -416}, "second": {"900 K": 680}, "third": {"900 K": 556}}, "undoped_conductivity_over_relaxation_time_1e18_per_ohm_m_s": {"900 K": 0.0028}, "undoped_conductivity_over_relaxation_time_by_axis_1e18_per_ohm_m_s": {"best conducting": {"900 K": 0.0047}, "second": {"900 K": 0.0025}, "third": {"900 K": 0.0012}}, "undoped_carriers_of_each_sign_per_cm3": {"900 K": 1.9e+17}, "fermi_level_below_the_valence_band_top_eV": {"300 K": [-0.13, -0.07, -0.01, 0.07], "600 K": [-0.34, -0.22, -0.1, 0.03], "900 K": [-0.57, -0.39, -0.21, -0.02]}, "conductivity_mass_in_electron_masses": {"300 K": [2.2, 2.2, 2.2, 2.7], "600 K": [3.0, 3.0, 3.0, 3.3], "900 K": [3.7, 3.7, 3.8, 4.0]}, "seebeck_mass_in_electron_masses": {"300 K": [4.3, 4.3, 4.5, 5.3], "600 K": [4.6, 4.6, 4.6, 4.5], "900 K": [4.0, 4.0, 4.0, 3.8]}, "highest_power_factor_over_relaxation_time_1e10_W_per_m_K2_s": {"300 K": 19, "600 K": 31, "900 K": 34}, "doping_at_that_power_factor_per_cm3": {"300 K": 9e+20, "600 K": 1e+21, "900 K": 1e+21}, "seebeck_coefficient_at_that_power_factor_microvolt_per_K": {"300 K": 142, "600 K": 192, "900 K": 219}, "gap_of_these_bands_eV": 1.39}, "ground_state": {"method": "r²SCAN", "program": "dft", "energy_above_hull_meV_per_atom": 46, "magnetic_order": "none"}, "notes_on_the_results": {"notes": ["The undoped crystal's own electrons and holes change the coefficient by 10 μV/K or more up to 10¹⁸ per cm³ at 900 K, and the second set's often at heavier doping and lower temperature too. Those values hang on the gap, and on giving electrons and holes the same relaxation time. r²SCAN usually makes a gap too narrow. HSE06 gives these bands a gap of 2.02 eV.", "The bands have a gap of 1.39 eV, against a gap of 1.41 eV without spin–orbit coupling.", "Within 0.3 eV of their top, the valence bands have maxima at a point near k = (0.5, 0, −0.2) (2 valleys), at the zone-boundary point k = (0.5, 0.5, −0.5) (2 valleys, 0.13 eV lower) and at a point near k = (0.01, 0.49, 0) (2 valleys, 0.22 eV lower). Here k is in the reciprocal axes of the conventional cell. Valleys with a barrier of under 15 meV between them count as one.", "The undoped values hang on the gap, and the coefficient above all on the assumption that electrons and holes have the same relaxation time. At 900 K the two sets disagree even in its sign, so the bands alone don't settle it. At 300 and 600 K the gap is too wide for the sums to give them.", "The highest power factor is sought among the dopings of 10¹⁷ to 10²¹ per cm³ that give the coefficient the carriers' own sign, and leave the Fermi level within 0.5 eV of the gap. At 600 and 900 K it is still rising at one of those limits.", "The remaining notes are on the crystal's structure and ground state.", "Another structure of this formula, one from the Materials Project in space group P2_1/c, lies 9 meV per atom below the crystal."]}, "run_times": {"this_property": ["r²SCAN+SOC single point with band energies, 2 runs (10 atoms, 72 k-points): 8 s (bands at 69 k-points) and 50 s (bands at 214 k-points) on 16 vCPUs.", "BoltzTraP2, band interpolation and Boltzmann transport (10 atoms, 5 bands, 247 irreducible k-points): 3 s on 4 vCPUs (Intel Xeon).", "BoltzTraP2, band interpolation and search for valleys (10 atoms, 5 bands, 247 irreducible k-points): 2 s on 4 vCPUs (Intel Xeon).", "Together these used 16 vCPU-minutes."]}}